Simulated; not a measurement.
{"formula": "Ba(N3)2", "space_group": "P2_1/m", "property": "relaxed structure and ground state", "method": {"name": "r²SCAN+D4", "program": "dft", "in_general": "The crystal is relaxed with density functional theory in a plane-wave PAW code, using r²SCAN+D4, with spin. That is r²SCAN, a meta-GGA functional, with the D4 correction for dispersion forces. DFT starts from a learned potential's guess (PET-MAD or PET-OMat) where that lies near the starting structure, and from the starting structure too where the guess goes far. A few collinear magnetic orders are tried wherever a moment survives, and the relaxation keeps the starting symmetry unless such an order lowers it. All this is at 0 K, for perfectly ordered crystals, without zero-point energy, spin–orbit coupling or a Hubbard U. D4 adds an attraction between pairs of atoms, whose strength goes by their elements, their numbers of neighbours and their estimated charges, and a term for triples. For many elements the pairs' strength can change abruptly with the number of neighbours, which put steps of up to 40 meV per atom in the energies of their measured crystals as we scaled the cells. Such steps turned up with Be, Na, Mg, K, Ca, Cr, Mn, Fe, Co, Ni, Rb, Sr, Tc, Ru, Pd, In, Sn, Cs, Ba, Eu, Re, Os, Tl and Pb, though seldom with some of them. Smaller ones, of up to about 7 meV per atom, also turned up with some of the other elements, most often Mo and W.", "caveats": ["r²SCAN makes azides too stable beside N₂. In our tests without dispersion, 11 metal azides all came out below their measured formation enthalpies (Gray and Waddington, 1956, Proc. R. Soc. Lond. A 235, 106), by 0.5 to 1.1 eV for each N₃ group. So an azide can seem stable though the real one would release energy by giving off N₂."]}, "notes": ["r²SCAN makes azides too stable beside N₂. In our tests without dispersion, 11 metal azides all came out below their measured formation enthalpies (Gray and Waddington, 1956, Proc. R. Soc. Lond. A 235, 106), by 0.5 to 1.1 eV for each N₃ group. So an azide can seem stable though the real one would release energy by giving off N₂.", "The dispersion term of r²SCAN+D4 can change abruptly with an atom's number of neighbours. As we scaled measured crystals' cells, this put steps of up to 10 meV per atom in the energies of some with Ba. We didn't check this crystal or its elements' references for such a step. One could make its cell and energy wrong."], "structure": {"cell": {"a": 5.437, "b": 4.368, "c": 9.599, "beta": 99.33}, "sites": [["Ba", "2e", 0.1714, 0.25, 0.2171], ["N", "2e", 0.1384, 0.25, 0.9034], ["N", "2e", 0.3512, 0.25, 0.8926], ["N", "2e", 0.5625, 0.25, 0.8846], ["N", "2e", 0.708, 0.25, 0.3331], ["N", "2e", 0.7417, 0.25, 0.457], ["N", "2e", 0.7748, 0.25, 0.581]], "relaxed_in": "r²SCAN+D4", "starting_structure": "a measured one from the Crystallography Open Database", "before_relaxation": {"space_group": "P2_1/m", "cell": {"a": 5.448, "b": 4.399, "c": 9.613, "beta": 99.64}, "sites": [["Ba", "2e", 0.1712, 0.25, 0.2179], ["N", "2e", 0.1389, 0.25, 0.9044], ["N", "2e", 0.3509, 0.25, 0.8921], ["N", "2e", 0.562, 0.25, 0.8822], ["N", "2e", 0.7114, 0.25, 0.3358], ["N", "2e", 0.7412, 0.25, 0.4589], ["N", "2e", 0.7743, 0.25, 0.5831]]}}, "values": {"volume_Å3_per_atom": 16.07, "density_g_per_cm3": 3.27, "formation_energy_eV_per_atom": -0.279, "band_gap_eV": 4.25, "least_direct_gap_eV": 4.25, "magnetic_order": "none"}, "measured": ["Measured at an unlisted temperature: a = 5.448 Å, b = 4.399 Å, c = 9.613 Å and β = 99.64° (Reckeweg and Simon, Zeitschrift für Naturforschung B 58, 1097, 2003; COD 7222769). The relaxed volume is 1.0% smaller. In the measured cell, the relaxed fractional coordinates put every atom within 0.03 Å of its measured place."], "notes_on_the_results": {"notes": ["Relaxed Ba(N₃)₂: space group P2_1/m, 14 atoms in the primitive cell, 16.07 Å³ per atom, 3.27 g/cm³", "Neighbours: Ba has 9 N at 2.88 to 2.99 Å [1 more N at 3.41 Å]. N1 has 1 N at 1.18 Å and 3 Ba (2 at 2.88 and 1 at 2.99 Å). N2 and N5 have 2 N at 1.16 to 1.18 Å (179 to 180° apart). N3, N4 and N6 have 1 N at 1.16 to 1.18 Å and 2 Ba at 2.88 to 2.95 Å.", "Formation energy: −0.279 eV per atom, from bcc Ba (space group Im-3m) and N₂ molecules.", "Magnetism: no moments survive from a start with parallel spins.", "Band gap (r²SCAN+D4): 4.25 eV, direct, at Γ."]}, "run_times": {"this_calculation": ["r²SCAN+D4 single point, 2 runs (14 atoms): 10 s (180 k-points) and 32 s (48 k-points, spin-polarised) on 4 vCPUs.", "r²SCAN+D4 relaxation (14 atoms, 48 k-points, 9 steps): 15 s on 16 vCPUs (AMD EPYC).", "r²SCAN+D4 single point with band energies (14 atoms, 48 k-points, bands at 102 k-points): 5 s on 16 vCPUs (AMD EPYC).", "r²SCAN+D4 single point with band energies (14 atoms, 48 k-points, bands at 5 k-points): 7 s on 4 vCPUs (Intel Xeon).", "Together these used 8.6 vCPU-minutes."]}}